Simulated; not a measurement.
{"formula": "YSi3", "space_group": "I4/mmm", "property": "surface energy and work function", "of": {"face": "(1 1 0)", "terminations": ["Si, with Si at 0.23 Å and Y at 0.87 Å beneath it as cut", "YSi2, with Si at 1.68 Å beneath it as cut"]}, "method": {"name": "r²SCAN on a slab", "program": "dft", "known_error": "In our r²SCAN tests, work functions were 0.2 eV too low on average and up to 0.7 (37 faces of 16 crystals), and five elements' mean surface energies within 21% of measurement; compounds' are untested."}, "notes": ["The surface stress is rough: in our test on one face of a metal, it went from 0.8 to 1.9 N/m with the mesh and the thickness.", "The cut breaks 21.7 Y–Si (3.01 to 3.26 Å) and 14.4 Si–Si (2.56 to 2.70 Å) bonds per nm², for the two new faces together.", "The slab's two sides differ, so its energy and stress are their means, and any pair of numbers is in the order of the terminations.", "The slab is bare and stoichiometric. A learned potential (PET-OMat) chose its cut and starting positions, from which r²SCAN relaxed it, with its middle held. A reconstruction may have been missed, and no other thickness was tried.", "The remaining notes are on the crystal's structure and ground state.", "A real form can lie above another if it is made at high pressure or temperature. DFT can also misrank two forms, as r²SCAN puts rutile above anatase, and hcp Co above bcc."], "caution": "The crystal's structure or ground state is in some doubt; see the notes after the results.", "values": {"mean_surface_energy_J_per_m2": 1.02, "work_function_eV": [4.83, 3.88], "mean_tensile_surface_stress_averaged_over_directions_N_per_m": 1.7, "outer_atoms_move_out_from_slab_middle_A": [{"Si": -0.03}, {"Si": 0.07, "Y": -0.13}]}, "structure": {"cell": {"a": 7.213, "c": 10.865}, "sites": [["Y", "4d", 0, 0.5, 0.25], ["Y", "4e", 0, 0, 0.1707], ["Si", "8i", 0.3287, 0, 0], ["Si", "16m", 0.187, 0.187, 0.3896]], "relaxed_in": "r²SCAN", "starting_structure": "a calculated one from the Materials Project", "slab": {"atoms": 32, "thickness_A": 10.2, "surface_cell": {"a": 7.45, "b": 7.45, "gamma": 93.6}}}, "ground_state": {"method": "r²SCAN", "program": "dft", "energy_above_hull_meV_per_atom": 161, "magnetic_order": "none"}, "notes_on_the_results": {"notes": ["Another cut of this face gives 1.1 J/m².", "The remaining notes are on the crystal's structure and ground state.", "Another structure of this formula, one built by analogy with a form of YGe₃, in space group Cmcm, lies 19 meV per atom below the crystal."]}, "run_times": {"this_property": ["The learned potential PET-OMat, first guess at the structure, which DFT may not use (16 atoms): 7 s on 4 vCPUs (Intel Xeon).", "The learned potential PET-OMat, screening and relaxations of candidate slabs, 4 runs (at most 112 atoms): from 54 s (1 face) to 2.6 min (12 faces) on 16 vCPUs, summing to 6.3 min.", "r²SCAN relaxation in a fixed cell, 6 runs (cell with vacuum): from 17 s (32 atoms, 25 k-points, 5 steps) to 47 s (64 atoms, 15 k-points, 6 steps) on 16 vCPUs (AMD EPYC), summing to 2.5 min.", "r²SCAN single point, 10 runs: from 17 s (16 atoms, 768 k-points) to 65 s (32 atoms, 440 k-points) on 16 vCPUs (AMD EPYC), summing to 4.9 min.", "Together these used 3.7 vCPU-hours.", "These runs were for 6 cuts of its faces together."]}}